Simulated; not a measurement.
{"material": "amorphous SiO₂/largely crystalline HfO₂ with an oxide layer of 75% Sr and 25% Ga", "family": "dipole layers between amorphous silica and largely crystalline hafnia", "design": {"dopant": "Sr", "codopant": "Ga", "share": 25}, "added_cations_1e14_per_cm2": {"Ga": 1.81, "Sr": 5.44}, "method": "Learned potentials made this structure. NEP89 quenched the two films, and PET-MAD relaxed them, and then, with every mass set to 25 u, melted the middle of the stack at 5000 K, held it at 3200 K for 4.5 ps, cooled it to 1400 K in 9 ps and then to 100 K, and relaxed it. r²SCAN at 500 eV (PAW, Γ point, dipole correction) then relaxed it for up to 12 steps, towards 0.12 eV/Å. Atoms tagged 0 stayed where the potentials put them, and those tagged 2 moved as one body. The undoped stacks' and crystalline oxides' values were calculated beforehand in the DFT code, with the same PAW files. A threshold shift is the vacuum step of a blank, which is the same stack with a layer of HfO₂, less this stack's.", "check_against_measurements": "This method missed its check: for six elements, differences between mean shifts were 0.32 V off, where 0.25 was allowed and predicting no change gives 0.44. That supports a large change's direction, and not its size. The other quantities are unchecked. No measured shift was compared for Ga. Measured with Sr alone, in other stacks: the most negative of five caps of unknown dose (Kirsch et al., Applied Physics Letters, 2008), whose shifts were 0.25 to 0.6 V in size (Sivasubramani et al., VLSI Symposium 2007).", "limits": "There is no silicon channel, gate metal or fixed charge, and the layer was put at the interface by hand. The potentials have no explicit long-range electrostatics. PET-MAD's energies favour large dipoles more than r²SCAN's do, so it probably exaggerates differences between layers. The slab's free faces can set its gap. The melt's height is fixed by an assumed volume for each oxide, which the added thickness mostly repeats.", "note": "This is one small glass. Its step scatters from glass to glass by 0.6 to 1.2 V, depending on the layer, so only the mean of many is a prediction. A state's shares are as the DFT code divides it among the atoms, and another division would give other shares.", "zero_of_the_shifts": "The blank only adds HfO₂ to HfO₂, which should shift nothing, yet its vacuum step lies 0.26 ± 0.05 V from that of the stack with no layer, for an unknown cause. So the zero of these shifts is unsure by about that much, and those from the blank were mostly more negative than the measured ones.", "threshold_shift_of_all_cells_V": {"mean": -0.777, "standard_error": 0.074, "cells": 128, "mean_from_the_stack_with_no_layer": -0.512}, "r2SCAN": {"vacuum_step_hafnia_less_silica_eV": -0.282, "slab_gap_eV": 3.813, "highest_filled_state_shares": {"O": 0.94, "Si": 0.0, "Hf": 0.06, "Sr": 0.0, "Ga": 0.0}, "lowest_empty_state_shares": {"O": 0.62, "Si": 0.11, "Hf": 0.05, "Sr": 0.12, "Ga": 0.11}, "threshold_shift_V": -0.809, "largest_force_left_eV_per_angstrom": 0.101, "dopants": {"Ga": {"effective_coordination_number": 3.96, "oxygen_bond_angstrom": 1.869, "share_of_its_oxygens_on_Si": 0.5, "share_of_its_oxygens_on_Hf": 0.5}, "Sr": {"effective_coordination_number": 5.21, "oxygen_bond_angstrom": 2.525, "share_of_its_oxygens_on_Si": 0.72, "share_of_its_oxygens_on_Hf": 0.48}}, "Si_O_Si_bridges": 40, "oxygens_on_one_Si": 16, "O_O_bonds": 0}, "structure_from_the_learned_potentials": {"cell_angstrom": [10.5, 10.5, 29.0], "elements": "O O O Si O O Si Si O O O O O O Si O O Si Si O O O Si O O Si Si Si Si O O O Si Si O O O O O O O O O Si O Si O O O O O O Si Si Si O Si O Si O Si O O Si O Si Si O O O O O O O Hf Hf O O O Hf O O O Hf O Hf Hf O O O O Hf O Hf O O Hf O Hf O Hf O O Hf O Hf O O O O O O Hf O O O O Hf Hf Hf O O O O O Hf O Hf O O O Hf Hf Hf O O Hf O Hf O O O O O Sr O O O O Sr O Sr O O Sr Sr O Sr Ga O Ga", "tags": "01010100010011000111100111110000001010000111001100110011100000001111001121211112211112222111111121111222212212222111221122211112121121122122112111111111111111111", "positions_angstrom": [[1.491, 1.993, 8.827], [2.533, 4.483, 10.293], [9.067, 2.102, 5.321], [2.157, 9.074, 15.344], [9.126, 8.83, 7.479], [3.624, 3.756, 15.164], [10.117, 4.784, 8.203], [3.852, 3.66, 6.49], [1.049, 8.034, 7.546], [5.135, 8.403, 10.155], [8.272, 7.332, 5.478], [5.706, 0.946, 8.048], [7.388, 2.101, 9.851], [0.565, 10.074, 9.014], [5.2, 6.271, 7.105], [8.322, 10.027, 5.284], [3.523, 3.583, 8.05], [0.75, 0.924, 9.874], [4.358, 2.77, 14.071], [2.687, 6.214, 12.556], [9.657, 0.44, 14.476], [2.605, 4.09, 5.578], [10.39, 8.672, 8.481], [1.788, 0.738, 11.161], [9.214, 8.562, 14.991], [8.25, 1.025, 10.88], [9.078, 7.911, 11.342], [8.849, 5.132, 10.967], [1.323, 4.971, 5.952], [8.034, 4.657, 5.675], [4.728, 7.453, 6.099], [4.507, 6.543, 8.552], [7.152, 0.854, 8.799], [3.943, 8.838, 6.395], [2.758, 7.247, 10.163], [4.949, 4.838, 6.4], [9.958, 4.747, 9.792], [9.481, 3.463, 7.499], [6.614, 1.457, 5.602], [8.233, 0.871, 7.58], [0.058, 4.29, 5.213], [7.71, 10.275, 9.889], [3.299, 2.455, 12.83], [3.944, 7.892, 9.209], [1.112, 4.947, 7.58], [1.286, 8.006, 5.933], [9.836, 1.313, 10.586], [3.738, 2.214, 10.288], [4.82, 10.1, 5.968], [6.773, 6.34, 7.366], [8.487, 3.926, 11.935], [9.8, 8.022, 9.858], [9.26, 3.594, 5.882], [5.319, 1.043, 6.458], [2.713, 3.118, 9.355], [1.117, 9.212, 14.023], [3.276, 1.348, 11.622], [9.29, 6.03, 7.564], [9.034, 8.709, 5.854], [0.013, 8.662, 5.205], [8.076, 6.075, 6.482], [2.578, 8.879, 5.544], [1.52, 6.485, 5.456], [8.101, 0.973, 5.957], [4.165, 0.108, 12.027], [3.167, 5.828, 11.086], [10.01, 9.449, 13.881], [9.765, 9.053, 12.314], [3.565, 8.89, 7.974], [4.25, 2.17, 6.062], [3.579, 8.8, 14.6], [7.683, 0.994, 12.345], [6.832, 5.299, 23.089], [2.573, 0.755, 19.664], [4.12, 5.536, 23.189], [3.61, 2.35, 16.757], [5.794, 3.226, 13.539], [5.846, 0.249, 19.764], [0.254, 5.591, 17.791], [4.237, 1.633, 23.228], [8.144, 0.184, 23.231], [4.524, 1.464, 15.062], [6.37, 5.987, 16.526], [9.299, 8.895, 19.428], [8.149, 10.358, 18.42], [6.902, 7.226, 22.402], [1.338, 3.492, 21.619], [5.198, 7.249, 23.622], [10.418, 3.416, 23.208], [7.142, 10.291, 15.936], [1.859, 10.417, 16.2], [0.054, 3.577, 17.232], [2.448, 9.029, 18.379], [1.289, 0.282, 18.158], [8.218, 1.262, 20.847], [5.449, 8.772, 18.04], [9.494, 9.006, 23.024], [3.087, 6.013, 17.668], [3.664, 5.221, 19.418], [10.3, 9.112, 17.551], [8.451, 2.056, 19.054], [7.961, 7.984, 23.795], [8.247, 6.109, 21.258], [9.11, 5.036, 22.782], [5.627, 1.882, 21.795], [6.444, 4.345, 17.859], [2.651, 2.042, 22.146], [4.83, 5.323, 21.374], [0.238, 10.193, 19.835], [2.266, 4.948, 22.626], [2.915, 10.425, 23.388], [8.419, 8.94, 21.313], [6.322, 3.804, 21.64], [10.48, 7.256, 19.721], [3.214, 9.29, 21.123], [1.719, 7.672, 16.085], [10.193, 6.696, 23.268], [4.11, 8.863, 22.858], [9.093, 10.244, 16.366], [6.231, 0.22, 17.686], [4.567, 3.583, 23.703], [5.428, 10.444, 23.348], [7.955, 3.223, 22.687], [4.274, 0.671, 17.643], [2.441, 6.674, 20.094], [1.584, 7.216, 18.151], [7.188, 3.7, 19.834], [9.322, 1.728, 22.565], [2.407, 3.866, 19.965], [0.142, 0.278, 23.176], [8.16, 7.263, 18.52], [9.292, 5.549, 19.419], [6.764, 0.043, 21.722], [4.018, 9.838, 19.409], [1.735, 2.402, 17.348], [2.813, 7.276, 23.084], [1.624, 0.146, 21.655], [5.694, 5.815, 19.052], [1.23, 6.753, 21.877], [5.735, 8.697, 21.455], [0.297, 1.799, 21.183], [10.477, 5.077, 21.176], [0.772, 8.722, 21.991], [9.824, 1.484, 17.416], [8.457, 2.69, 13.922], [9.493, 6.4, 11.808], [4.514, 3.65, 17.946], [4.825, 5.752, 11.117], [7.478, 8.047, 11.555], [8.991, 6.282, 15.939], [9.883, 3.453, 19.239], [5.777, 10.208, 13.754], [9.902, 3.971, 15.476], [8.427, 4.598, 17.675], [6.045, 3.628, 11.185], [3.582, 6.226, 15.159], [6.926, 2.208, 17.672], [2.564, 8.721, 12.186], [6.342, 7.204, 17.986], [7.43, 5.606, 10.25], [6.244, 6.988, 10.671]]}, "structure_after_r2SCAN": {"cell_angstrom": [10.5, 10.5, 29.0], "elements": "O O O Si O O Si Si O O O O O O Si O O Si Si O O O Si O O Si Si Si Si O O O Si Si O O O O O O O O O Si O Si O O O O O O Si Si Si O Si O Si O Si O O Si O Si Si O O O O O O O Hf Hf O O O Hf O O O Hf O Hf Hf O O O O Hf O Hf O O Hf O Hf O Hf O O Hf O Hf O O O O O O Hf O O O O Hf Hf Hf O O O O O Hf O Hf O O O Hf Hf Hf O O Hf O Hf O O O O O Sr O O O O Sr O Sr O O Sr Sr O Sr Ga O Ga", "tags": "01010100010011000111100111110000001010000111001100110011100000001111001121211112211112222111111121111222212212222111221122211112121121122122112111111111111111111", "positions_angstrom": [[1.491, 1.993, 8.827], [2.51, 4.419, 10.281], [9.067, 2.102, 5.321], [2.137, 8.905, 15.188], [9.126, 8.83, 7.479], [3.628, 3.591, 15.07], [10.117, 4.784, 8.203], [3.852, 3.66, 6.49], [1.049, 8.034, 7.546], [5.076, 8.359, 10.196], [8.272, 7.332, 5.478], [5.706, 0.946, 8.048], [7.399, 2.09, 9.845], [0.569, 10.054, 9.041], [5.2, 6.271, 7.105], [8.322, 10.027, 5.284], [3.523, 3.583, 8.05], [0.756, 0.922, 9.876], [4.463, 2.667, 14.013], [2.651, 6.161, 12.506], [9.645, 0.314, 14.356], [2.605, 4.09, 5.578], [10.39, 8.672, 8.481], [1.804, 0.757, 11.144], [9.164, 8.408, 14.772], [8.257, 0.996, 10.86], [9.044, 7.858, 11.268], [8.824, 5.078, 10.952], [1.323, 4.971, 5.952], [8.034, 4.657, 5.675], [4.728, 7.453, 6.099], [4.507, 6.543, 8.552], [7.152, 0.854, 8.799], [3.943, 8.838, 6.395], [2.713, 7.181, 10.104], [4.949, 4.838, 6.4], [9.951, 4.728, 9.786], [9.481, 3.463, 7.499], [6.614, 1.457, 5.602], [8.233, 0.871, 7.58], [0.058, 4.29, 5.213], [7.714, 10.256, 9.857], [3.484, 2.431, 12.69], [3.911, 7.872, 9.207], [1.112, 4.947, 7.58], [1.286, 8.006, 5.933], [9.838, 1.3, 10.576], [3.778, 2.146, 10.181], [4.82, 10.1, 5.968], [6.773, 6.34, 7.366], [8.473, 3.856, 11.897], [9.789, 7.94, 9.798], [9.26, 3.594, 5.882], [5.319, 1.043, 6.458], [2.72, 3.08, 9.336], [1.09, 9.066, 13.874], [3.338, 1.297, 11.529], [9.29, 6.03, 7.564], [9.034, 8.709, 5.854], [0.013, 8.662, 5.205], [8.076, 6.075, 6.482], [2.578, 8.879, 5.544], [1.52, 6.485, 5.456], [8.101, 0.973, 5.957], [4.187, 0.024, 11.887], [3.133, 5.772, 11.05], [9.995, 9.342, 13.742], [9.74, 9.04, 12.16], [3.565, 8.89, 7.974], [4.25, 2.17, 6.062], [3.564, 8.661, 14.438], [7.651, 0.927, 12.302], [6.705, 5.08, 22.85], [2.481, 0.558, 19.451], [3.993, 5.317, 22.949], [3.527, 2.136, 16.6], [5.897, 3.217, 13.571], [5.76, 0.019, 19.518], [0.145, 5.409, 17.6], [4.11, 1.414, 22.989], [8.017, -0.035, 22.991], [4.592, 1.305, 14.91], [6.236, 5.782, 16.275], [9.194, 8.691, 19.207], [8.051, 10.159, 18.179], [6.775, 7.007, 22.163], [1.211, 3.273, 21.38], [5.072, 7.03, 23.382], [10.291, 3.197, 22.969], [7.065, 10.046, 15.716], [1.85, 10.257, 16.024], [-0.007, 3.387, 17.06], [2.34, 8.829, 18.184], [1.208, 0.096, 17.967], [8.095, 1.045, 20.605], [5.339, 8.548, 17.79], [9.368, 8.787, 22.784], [2.99, 5.803, 17.46], [3.56, 4.994, 19.208], [10.207, 8.896, 17.329], [8.322, 1.864, 18.825], [7.834, 7.765, 23.556], [8.12, 5.89, 21.018], [8.984, 4.817, 22.543], [5.5, 1.664, 21.556], [6.331, 4.129, 17.614], [2.524, 1.824, 21.907], [4.704, 5.104, 21.134], [0.126, 9.986, 19.606], [2.139, 4.73, 22.386], [2.788, 10.206, 23.148], [8.292, 8.721, 21.074], [6.195, 3.586, 21.401], [10.365, 7.057, 19.527], [3.084, 9.078, 20.891], [1.69, 7.503, 15.898], [10.067, 6.477, 23.029], [3.983, 8.644, 22.619], [9.003, 10.054, 16.2], [6.117, 0.0, 17.445], [4.441, 3.364, 23.464], [5.301, 10.225, 23.109], [7.828, 3.004, 22.448], [4.169, 0.451, 17.449], [2.34, 6.467, 19.868], [1.496, 7.012, 17.96], [7.04, 3.466, 19.587], [9.195, 1.509, 22.326], [2.25, 3.674, 19.71], [0.016, 0.059, 22.936], [8.065, 7.065, 18.258], [9.179, 5.351, 19.202], [6.637, -0.176, 21.483], [3.92, 9.623, 19.198], [1.65, 2.198, 17.153], [2.686, 7.057, 22.845], [1.497, -0.072, 21.416], [5.614, 5.604, 18.817], [1.103, 6.534, 21.637], [5.608, 8.478, 21.216], [0.164, 1.587, 20.938], [10.352, 4.864, 20.94], [0.645, 8.503, 21.752], [9.714, 1.316, 17.192], [8.46, 2.576, 13.896], [9.44, 6.361, 11.785], [4.408, 3.41, 17.822], [4.791, 5.696, 11.084], [7.442, 7.999, 11.489], [8.946, 6.109, 15.742], [9.749, 3.265, 19.036], [5.817, 10.005, 13.573], [9.927, 3.857, 15.299], [8.312, 4.361, 17.43], [6.028, 3.575, 11.214], [3.598, 6.066, 15.05], [6.808, 1.989, 17.414], [2.592, 8.666, 12.11], [6.243, 6.987, 17.744], [7.401, 5.546, 10.236], [6.201, 6.923, 10.643]]}, "run_times": ["melt and quench of 2 cells with the learned potential PET-MAD, 64 runs (161 atoms): 2,079 to 7,228 s each on 4 vCPUs (AMD EPYC, Intel Xeon).", "r²SCAN relaxation, 128 runs (161 atoms): 100 to 903 s each on 16 vCPUs (AMD EPYC, Intel Xeon).", "HSE06 single point, 4 runs (161 atoms): 386 to 603 s each on 16 vCPUs (AMD EPYC)."]}